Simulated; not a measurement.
{"formula": "Hf3NiCu2", "space_group": "Cmmm", "property": "plasma frequency and Fermi velocity", "method": {"name": "r²SCAN", "program": "The DFT code and BoltzTraP2 26.3.1", "known_error": "In our tests on 28 metals, its plasma frequencies missed the measured ones by 13% in the median and were mostly too high, most of all in the magnets Fe and FeSn, at 1.7 and 2.6 times the measured."}, "notes": ["BoltzTraP2 interpolated the bands from 860 irreducible k-points. The sums over the Fermi surface are at 300 K, without spin–orbit coupling. The plasma frequency is Drude's, unscreened. All electrons are taken to have one mean free path λ, which isn't calculated. Correlations that make electrons heavier are left out.", "These are the figures of the magnetic order that is given, and can change much with that order."], "caution": "The crystal's structure or ground state is in some doubt; see the notes after the results.", "values": {"plasma_frequency_eV": 4.22, "rms_fermi_velocity_1e5_m_per_s": 3.32, "resistivity_times_mean_free_path_1e-16_ohm_m2": 10.1, "lowest_plasma_frequency_eV": 4.14, "highest_plasma_frequency_eV": 4.34, "resistivity_times_mean_free_path_along_best_axis_1e-16_ohm_m2": 9.53, "resistivity_times_mean_free_path_along_worst_axis_1e-16_ohm_m2": 10.9, "spin_polarisation_of_current_percent": -13}, "structure": {"cell": {"a": 4.544, "b": 13.638, "c": 3.17}, "sites": [["Hf", "2a", 0, 0, 0], ["Hf", "4i", 0, 0.3387, 0], ["Ni", "2c", 0.5, 0, 0.5], ["Cu", "4j", 0, 0.1756, 0.5]], "relaxed_in": "r²SCAN", "starting_structure": "a calculated one from the Alexandria database"}, "ground_state": {"method": "r²SCAN", "program": "dft", "energy_above_hull_meV_per_atom": 98, "magnetic_order": "ferromagnetic", "kind_of_order_is_decided_in_this_method": false}, "notes_on_the_results": {"notes": ["The plasma frequency is 4.34 eV along c, 4.19 along a and 4.14 along b, with a root mean square of 4.22.", "The resistivity times λ is 9.53 × 10⁻¹⁶ Ω m² along c, 9.92 along a and 10.9 along b, with a harmonic mean of 10.1.", "The mean plasma frequency is 2.78 eV for the majority spin and 3.18 eV for the minority spin, which add in squares. In these sums the two spins have 0.57 and 0.44 states per eV and atom, with root-mean-square velocities of 2.91 and 3.79 × 10⁵ m/s. With one relaxation time, the current's spin polarisation is 13%, in favour of the minority spin.", "The remaining notes are on the crystal's structure and ground state.", "The magnetic order is undecided, since the lowest states are too close to rank with confidence. DFT often gives a metal weak moments that the real one lacks, so this one's may not be real."]}, "run_times": {"this_property": ["r²SCAN single point with band energies, 6 runs (6 atoms, 864 k-points, spin-polarised): from 18 s (bands at 342 k-points) to 28 s (bands at 320 k-points) on 16 vCPUs, summing to 2.2 min.", "BoltzTraP2, band interpolation and Boltzmann transport, 3 runs (6 atoms, 13 bands): from 7 s (140 irreducible k-points) to 9 s (860 irreducible k-points) on 4 vCPUs (AMD EPYC), summing to 23 s.", "Together these used 37 vCPU-minutes."]}}